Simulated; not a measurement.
{"formula": "CsK2Ho(PO4)2", "space_group": "P-3m1", "property": "band gap under pressure", "method": {"name": "r²SCAN, from cells of slightly less and more volume with the shape and atoms relaxed, at 0 K", "program": "our DFT code", "known_error": "In our tests of r²SCAN on nine mostly stiff crystals without moments, the gap's dE/d ln V was on average 1.0 eV from the measured one and its dE/dP 7 meV per GPa, though a soft crystal's error per GPa can be many times that; none of those tests used our PAW files with 4f in the core."}, "notes": ["With 4f held in the core, the band edges are those of the other electrons, and the real crystal may have a 4f level between them.", "The remaining notes are on the crystal's structure and ground state.", "Ho is calculated as trivalent, with its 4f electrons held in the core, so their moment and levels are left out. Its PAW file is pslibrary's, regenerated with an added f projector that was set by agreement with VASP.", "The gap in r²SCAN is usually too narrow, but the 4f levels that are left out, above all Pr's and Tb's, can really lie inside a wide gap, and make the real one narrower still."], "values": {"gap_slope_with_pressure_meV_per_GPa": 108, "gap_slope_with_log_volume_eV": -6.09, "least_direct_gap_slope_with_log_volume_eV": -6.03, "hydrostatic_bulk_modulus_GPa": 56.4}, "structure": {"cell": {"a": 5.651, "c": 7.955}, "sites": [["Cs", "1a", 0, 0, 0], ["K", "2d", "1/3", "2/3", 0.254], ["Ho", "1b", 0, 0, 0.5], ["P", "2d", "1/3", "2/3", 0.7313], ["O", "2d", "1/3", "2/3", 0.9214], ["O", "6i", 0.1849, 0.8151, 0.6624]], "relaxed_in": "r²SCAN", "starting_structure": "a measured one from the Crystallography Open Database"}, "ground_state": {"method": "r²SCAN", "program": "our DFT code", "energy_above_hull_meV_per_atom": 0, "band_gap_eV": 5.81, "magnetic_order_without_4f_moments": "none"}, "notes_on_the_results": {"notes": ["With 2% less and more volume (steps of 0.02 in ln V), and the shape and atoms relaxed, the pressure changes by +1.16 and −1.09 GPa, which is a bulk modulus of 56.4 GPa. Each 1% of volume changes a by 0.12% and c by 0.77%.", "The r²SCAN gap changes by +118 meV when squeezed and by −125 meV when stretched, so dE/d ln V is −6.09 eV and dE/dP is 108.0 meV per GPa.", "The least direct gap changes by +117 meV when squeezed and by −124 meV when stretched, so its dE/d ln V is −6.03 eV and its dE/dP is 107.0 meV per GPa."]}, "run_times": {"this_property": ["Our DFT code, r²SCAN relaxation in a fixed cell, 5 runs (14 atoms, 240 k-points): from 13 s (4 steps) to 17 s (5 steps) on 16 vCPUs (AMD EPYC), summing to 72 s.", "Our DFT code, r²SCAN single point with band energies, 3 runs (14 atoms, 48 k-points, bands at 36 k-points): 12 to 16 s each on 4 vCPUs (AMD EPYC), summing to 43 s.", "Together these used 22 vCPU-minutes."]}}